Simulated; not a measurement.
{"formula": "Ti3Ga2Sn", "space_group": "Cmmm", "property": "electric field gradients and quadrupole couplings", "method": {"name": "r²SCAN", "program": "dft", "known_error": "In our tests on 74 crystals, none a known magnet or with a U, 83 quadrupole couplings lay typically 10% from the measured ones, but small ones can be far off, and in four salts with nearly degenerate d orbitals Fe's Mössbauer splittings were mostly 1.6 to 3 times too large."}, "notes": ["The gradients are for atoms at rest. Vzz is the tensor's principal value of largest size. A coupling is the size of eQVzz/h, for the isotope's tabulated quadrupole moment Q (Stone, IAEA, INDC(NDS)-0833, 2021). A site's number counts its element's sites in the structure's order.", "Spin–orbit coupling is left out, which can move the gradients at and beside Sn. In our tests it moved some heavy elements' by next to nothing, and Bi's in Bi₂Se₃ by over half.", "The gradients are those of the magnetic state, whose order, uneven filling of the orbitals or slight distortion can give a site a gradient or an asymmetry that the structure's symmetry forbids. Where it makes a site's atoms differ, the largest is given. An NQR line leaves out the hyperfine field of that order, which would split it."], "caution": "Some of these results are doubtful; see the notes after them.", "values": {"sites": {"Ti1": {"Vzz_1e21_V_per_m2": 2.83, "asymmetry": 0.11, "isotope": "49Ti", "quadrupole_coupling_size_MHz": 16.9, "highest_NQR_line_MHz": 3.61}, "Ti2": {"Vzz_1e21_V_per_m2": 3.04, "asymmetry": 0.01, "isotope": "49Ti", "quadrupole_coupling_size_MHz": 18.2, "highest_NQR_line_MHz": 3.89}, "Ga": {"Vzz_1e21_V_per_m2": -9.09, "asymmetry": 0.01, "Vzz_axis": "along c", "isotope": "69Ga", "quadrupole_coupling_size_MHz": 37.6, "highest_NQR_line_MHz": 18.8}, "Sn": {"Vzz_1e21_V_per_m2": -16.8, "asymmetry": 0.13}}}, "structure": {"cell": {"a": 4.05, "b": 12.119, "c": 4.086}, "sites": [["Ti", "2a", 0, 0, 0], ["Ti", "4i", 0, 0.3297, 0], ["Ga", "4j", 0, 0.173, 0.5], ["Sn", "2c", 0.5, 0, 0.5]], "relaxed_in": "r²SCAN", "starting_structure": "a calculated one from the Alexandria database"}, "ground_state": {"method": "r²SCAN", "program": "dft", "energy_above_hull_meV_per_atom": 80, "magnetic_order": "antiferromagnetic", "kind_of_order_is_decided_in_this_method": false}, "notes_on_the_results": {"notes": ["By Löwdin's projections, Ga's p orbital along the axis of Vzz holds 1.04 electrons, and the two across it 0.76 each on average. These counts move charge from anions to cations, so they compare only between sites with like neighbours, and to about 0.03 electron. In our tests such counts followed large changes of a gradient, but not always those of about 10%.", "At Ti1, Ti2 and Sn, a coarser mesh of k-points may change the gradient by up to a quarter, or by 0.04 × 10²¹ V/m² where it is small.", "The remaining notes are on the crystal's structure and ground state.", "The magnetic order is undecided, since the lowest states are too close to rank with confidence. Only some starts reach its moments, and DFT often gives such a metal moments that the real one lacks, so this one's may not be real."]}, "run_times": {"this_property": ["r²SCAN single point with electric field gradients, 2 runs (12 atoms, spin-polarised): 31 s (432 k-points) and 75 s (960 k-points) on 16 vCPUs (Intel Xeon).", "r²SCAN single point (12 atoms, 432 k-points, spin-polarised): 59 s on 16 vCPUs (Intel Xeon).", "Together these used 44 vCPU-minutes."]}}